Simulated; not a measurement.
{"material": "Ru(0001) on Al₂O₃(11−20) (corundum structure)", "family": "metal films on oxides and halides", "design": {"metal": "Ru(0001)", "substrate": "Al2O3(11-20)"}, "interface": "Ru(0001) on Al₂O₃(11−20) (corundum structure)", "metal_structure": "hcp", "model": "A clean film on a clean face, at 0 K. It is strained to a common cell with at least six of its atoms to a layer, and never to a smaller one or a multiple of that, even where the two lattices match, so it usually meets the face at many different sites. The work of adhesion is the work to part them, or twice the metal's surface energy if that is less. The contact angle follows from it by the Young–Dupré equation.", "method": "r²SCAN+rVV10 with PAW at 450 eV, in the DFT code. The learned potential PET-MAD searched for the face's reconstruction and the film's placing, and DFT relaxed the lowest that it found, with the ceramic's lower half held and the film's outer layers rigid. There is no dipole correction. Each material's crystal and surface energy, and an insulator's band edges, were calculated once beforehand, and aren't among this design's timed runs.", "check_against_measurements": {"summary": "The work of adhesion was compared with published wetting, mostly read at second hand (Harding 1970, Ogino 1973, Li 1992, Gladkikh 2015, and others). Nearly all is of liquid drops, whose works were divided by 0.78, the median ratio of the liquids' measured tensions to the calculated surface energies. On 46 pairs, changes were 0.73 J/m² off, against 0.84 for predicting none, but changes of substrate alone were no better than predicting none, and Fe, Co and Ni on silica came out about 1 J/m² too low. So the least change is supported only for a change of metal. A single contact angle, fitted to all pairs, does better, at 0.60. Pairs that reacted in the laboratory were left out, though some are allowed here, such as Ti on MgO. The angle was not scored, and the height and the barrier are unchecked. Three pairs that were found later, on Y₂O₃ and BaTiO₃, were missed by 0.4 to 0.6 J/m², and leave those figures nearly as they are. Only 16 of the listed crystals were compared, so the rest are unchecked, as are films of Sb, Bi and compounds.", "properties": {"work of adhesion": {"bar": "missed, with an error in a change of 0.73 J/m² where at most 0.45 was allowed, and 73% of signs right where 80% were needed", "least_change_taken_as_resolved": "0.8 J/m²"}}, "failed": {"a work of adhesion's change between two substrates": "an error in a change of 0.68 J/m², against a bar of 0.45 and 0.60 for predicting no change"}}, "work_of_adhesion_J_per_m2": 1.74, "work_to_part_J_per_m2": 1.74, "work_to_part_before_sides_relax_J_per_m2": 2.46, "work_to_part_by_PET_MAD_J_per_m2": 0.98, "given_back_as_sides_relax_J_per_m2": {"film": 0.1, "ceramic": 0.62}, "contact_angle_degrees": 118, "metal_surface_energy_J_per_m2": 3.24, "ceramic_surface_energy_mean_of_both_faces_J_per_m2": 2.51, "first_layer_above_highest_ceramic_atom_angstrom": 1.83, "first_layer_to_nearest_ceramic_atom": {"Ru–O": {"least_angstrom": 2.16, "mean_angstrom": 2.43, "film_atoms": 11, "film_atoms_near_the_least": 8, "near_means_within_angstrom": 0.35}, "Ru–Al": {"least_angstrom": 2.77, "mean_angstrom": 2.96, "film_atoms": 11, "film_atoms_near_the_least": 9, "near_means_within_angstrom": 0.35}}, "in_the_top_angstrom_of_a_cell_of_the_bare_face": "3 O and 4 Al", "area_angstrom2": 71.2, "film_principal_strains": [0.0598, -0.0299], "angle_as_laid_between_film_shortest_in_plane_bond_and_face_shortest_repeat_degrees": 13.0, "k_mesh": [4, 3, 1], "electron_barrier_with_HSE06_edges_eV": 3.6, "ceramic_HSE06_gap_on_its_mesh_eV": 8.16, "barrier_range_over_the_middle_atoms_eV": 0.3, "barrier_definition": "The bulk's HSE06 conduction edge, lined up on the electrostatic potential at the slab's middle atoms, less the slab's r²SCAN+rVV10 Fermi level. The range is the span of those atoms' line-ups. That span is between single sites of a thin, relaxed slab, and isn't the mean's error. In 173 test designs the innermost atoms alone moved the mean by at most about 0.25 eV.", "bulk_HSE06_and_r2SCAN_edges_seconds_on_16_CPUs": 27, "structure_relaxed_by_PET_MAD": {"cell_angstrom": [[-6.986, 0.0, 0.0], [-1.041, -10.188, 0.0], [0.0, 0.0, 28.136]], "elements": ["O", "O", "O", "O", "O", "O", "Al", "Al", "Al", "Al", "Al", "Al", "Al", "Al", "O", "O", "O", "O", "O", "O", "O", "O", "O", "O", "O", "O", "Al", "Al", "Al", "Al", "Al", "Al", "Al", "Al", "O", "O", "O", "O", "O", "O", "O", "O", "O", "O", "O", "O", "Al", "Al", "Al", "Al", "Al", "Al", "Al", "Al", "O", "O", "O", "O", "O", "O", "O", "O", "O", "O", "O", "O", "Al", "Al", "Al", "Al", "Al", "Al", "Al", "Al", "O", "O", "O", "O", "O", "O", "Ru", "Ru", "Ru", "Ru", "Ru", "Ru", "Ru", "Ru", "Ru", "Ru", "Ru", "Ru", "Ru", "Ru", "Ru", "Ru", "Ru", "Ru", "Ru", "Ru", "Ru", "Ru", "Ru", "Ru", "Ru", "Ru", "Ru", "Ru", "Ru", "Ru", "Ru", "Ru", "Ru", "Ru", "Ru", "Ru", "Ru", "Ru", "Ru", "Ru", "Ru", "Ru", "Ru", "Ru"], "positions_angstrom": [[-2.269, -5.097, 5.5], [-1.748, -0.003, 5.5], [-4.524, -3.286, 5.752], [-5.044, -8.379, 5.752], [-6.476, -1.809, 5.753], [-6.997, -6.903, 5.753], [-2.913, -3.767, 6.387], [-3.434, -8.861, 6.387], [-1.103, -1.332, 6.388], [-1.623, -6.426, 6.388], [-4.738, -1.608, 6.476], [-5.259, -6.702, 6.476], [-6.262, -3.488, 6.475], [-6.782, -8.582, 6.475], [-1.038, -3.317, 7.044], [-1.558, -8.411, 7.044], [-2.978, -1.778, 7.046], [-3.499, -6.872, 7.046], [-5.76, -5.094, 7.277], [-5.24, -0.0, 7.277], [-5.5, -2.548, 7.971], [-6.021, -7.641, 7.971], [-0.75, -0.761, 8.097], [-1.271, -5.855, 8.097], [-3.264, -4.333, 8.097], [-3.785, -9.427, 8.097], [-6.073, -1.021, 8.82], [-6.594, -6.115, 8.82], [-4.927, -4.073, 8.821], [-5.447, -9.167, 8.821], [-1.46, -4.03, 8.76], [-1.98, -9.124, 8.76], [-2.555, -1.064, 8.76], [-3.076, -6.158, 8.76], [-6.75, -4.314, 9.521], [-7.271, -9.407, 9.521], [-4.249, -0.78, 9.521], [-4.77, -5.874, 9.521], [-2.007, -2.547, 9.713], [-2.527, -7.641, 9.713], [-2.264, -5.094, 10.285], [-1.754, -0.001, 10.284], [-4.509, -3.328, 10.482], [-5.039, -8.428, 10.49], [-6.489, -1.765, 10.483], [-7.003, -6.854, 10.489], [-2.824, -3.597, 11.186], [-3.36, -8.688, 11.178], [-1.191, -1.499, 11.182], [-1.699, -6.596, 11.177], [-4.7, -1.494, 11.184], [-5.21, -6.586, 11.194], [-6.3, -3.601, 11.181], [-6.832, -8.697, 11.191], [-1.001, -3.319, 11.894], [-1.547, -8.413, 11.88], [-3.014, -1.781, 11.896], [-3.508, -6.873, 11.887], [-5.714, -5.084, 12.087], [-5.277, -0.009, 12.092], [-5.504, -2.553, 12.716], [-6.026, -7.646, 12.713], [-0.822, -0.789, 12.904], [-1.277, -5.885, 12.937], [-3.189, -4.301, 12.92], [-3.777, -9.403, 12.937], [-6.063, -1.031, 13.626], [-6.531, -6.213, 13.762], [-4.944, -4.085, 13.613], [-5.521, -9.097, 13.74], [-1.376, -3.985, 13.541], [-1.998, -9.094, 13.503], [-2.626, -1.11, 13.54], [-3.051, -6.193, 13.517], [-6.708, -4.41, 14.222], [-7.393, -9.456, 14.216], [-4.287, -0.714, 14.22], [-4.658, -5.851, 14.217], [-1.966, -2.534, 14.46], [-2.52, -7.647, 14.44], [-6.447, -4.785, 16.32], [-8.474, -6.786, 16.213], [-8.005, -9.546, 16.292], [-7.669, -12.242, 16.325], [-10.991, -5.767, 16.285], [-10.484, -8.514, 16.225], [-10.106, -11.43, 16.306], [-8.904, -3.913, 16.314], [-12.966, -7.714, 16.268], [-12.53, -10.472, 16.312], [-12.345, -13.266, 16.347], [-7.292, -3.592, 18.394], [-9.365, -5.466, 18.3], [-8.988, -8.231, 18.341], [-8.645, -10.984, 18.365], [-11.825, -4.525, 18.36], [-11.448, -7.304, 18.338], [-11.061, -10.052, 18.317], [-10.757, -12.835, 18.434], [-6.925, -6.362, 18.327], [-6.536, -9.153, 18.357], [-13.189, -11.907, 18.39], [-6.336, -4.847, 20.508], [-8.431, -6.699, 20.508], [-8.08, -9.478, 20.508], [-7.729, -12.256, 20.508], [-10.876, -5.773, 20.508], [-10.525, -8.551, 20.508], [-10.174, -11.33, 20.508], [-8.782, -3.92, 20.508], [-12.971, -7.625, 20.508], [-12.62, -10.404, 20.508], [-12.269, -13.182, 20.508], [-7.269, -3.612, 22.636], [-9.363, -5.464, 22.636], [-9.012, -8.243, 22.636], [-8.661, -11.021, 22.636], [-11.809, -4.538, 22.636], [-11.458, -7.316, 22.636], [-11.107, -10.095, 22.636], [-10.756, -12.874, 22.636], [-6.918, -6.39, 22.636], [-6.566, -9.169, 22.636], [-13.201, -11.947, 22.636]]}, "structure_relaxed_by_DFT": {"cell_angstrom": [[-6.986, 0.0, 0.0], [-1.041, -10.188, 0.0], [0.0, 0.0, 28.136]], "elements": ["O", "O", "O", "O", "O", "O", "Al", "Al", "Al", "Al", "Al", "Al", "Al", "Al", "O", "O", "O", "O", "O", "O", "O", "O", "O", "O", "O", "O", "Al", "Al", "Al", "Al", "Al", "Al", "Al", "Al", "O", "O", "O", "O", "O", "O", "O", "O", "O", "O", "O", "O", "Al", "Al", "Al", "Al", "Al", "Al", "Al", "Al", "O", "O", "O", "O", "O", "O", "O", "O", "O", "O", "O", "O", "Al", "Al", "Al", "Al", "Al", "Al", "Al", "Al", "O", "O", "O", "O", "O", "O", "Ru", "Ru", "Ru", "Ru", "Ru", "Ru", "Ru", "Ru", "Ru", "Ru", "Ru", "Ru", "Ru", "Ru", "Ru", "Ru", "Ru", "Ru", "Ru", "Ru", "Ru", "Ru", "Ru", "Ru", "Ru", "Ru", "Ru", "Ru", "Ru", "Ru", "Ru", "Ru", "Ru", "Ru", "Ru", "Ru", "Ru", "Ru", "Ru", "Ru", "Ru", "Ru", "Ru", "Ru"], "positions_angstrom": [[-2.269, -5.097, 5.5], [-1.748, -0.003, 5.5], [-4.524, -3.286, 5.752], [-5.044, -8.379, 5.752], [-6.476, -1.809, 5.753], [-6.997, -6.903, 5.753], [-2.913, -3.767, 6.387], [-3.434, -8.861, 6.387], [-1.103, -1.332, 6.388], [-1.623, -6.426, 6.388], [-4.738, -1.608, 6.476], [-5.259, -6.702, 6.476], [-6.262, -3.488, 6.475], [-6.782, -8.582, 6.475], [-1.038, -3.317, 7.044], [-1.558, -8.411, 7.044], [-2.978, -1.778, 7.046], [-3.499, -6.872, 7.046], [-5.76, -5.094, 7.277], [-5.24, -0.0, 7.277], [-5.5, -2.548, 7.971], [-6.021, -7.641, 7.971], [-0.75, -0.761, 8.097], [-1.271, -5.855, 8.097], [-3.264, -4.333, 8.097], [-3.785, -9.427, 8.097], [-6.073, -1.021, 8.82], [-6.594, -6.115, 8.82], [-4.927, -4.073, 8.821], [-5.447, -9.167, 8.821], [-1.46, -4.03, 8.76], [-1.98, -9.124, 8.76], [-2.555, -1.064, 8.76], [-3.076, -6.158, 8.76], [-6.75, -4.314, 9.521], [-7.271, -9.407, 9.521], [-4.249, -0.78, 9.521], [-4.77, -5.874, 9.521], [-2.007, -2.547, 9.713], [-2.527, -7.641, 9.713], [-2.263, -5.092, 10.275], [-1.753, -0.001, 10.273], [-4.505, -3.335, 10.474], [-5.032, -8.428, 10.472], [-6.491, -1.776, 10.463], [-7.005, -6.861, 10.469], [-2.824, -3.598, 11.194], [-3.357, -8.689, 11.182], [-1.186, -1.499, 11.181], [-1.696, -6.596, 11.175], [-4.699, -1.504, 11.175], [-5.208, -6.594, 11.178], [-6.289, -3.609, 11.201], [-6.824, -8.701, 11.197], [-0.999, -3.312, 11.883], [-1.542, -8.404, 11.869], [-3.014, -1.778, 11.888], [-3.513, -6.867, 11.87], [-5.738, -5.108, 12.076], [-5.286, -0.024, 12.052], [-5.503, -2.549, 12.694], [-6.02, -7.646, 12.679], [-0.82, -0.775, 12.881], [-1.283, -5.877, 12.9], [-3.188, -4.289, 12.92], [-3.772, -9.379, 12.922], [-6.031, -0.981, 13.55], [-6.494, -6.141, 13.625], [-4.923, -3.992, 13.743], [-5.501, -9.024, 13.805], [-1.383, -3.976, 13.52], [-1.994, -9.075, 13.491], [-2.629, -1.076, 13.518], [-3.07, -6.167, 13.484], [-6.738, -4.41, 14.223], [-7.393, -9.448, 14.2], [-4.279, -0.664, 14.212], [-4.662, -5.823, 14.216], [-1.945, -2.509, 14.451], [-2.516, -7.615, 14.422], [-6.416, -4.773, 16.328], [-8.457, -6.803, 16.2], [-8.003, -9.516, 16.283], [-7.664, -12.229, 16.3], [-10.981, -5.777, 16.297], [-10.486, -8.475, 16.19], [-10.121, -11.432, 16.29], [-8.861, -3.83, 16.296], [-12.952, -7.714, 16.247], [-12.553, -10.468, 16.321], [-12.362, -13.276, 16.292], [-7.274, -3.542, 18.35], [-9.342, -5.444, 18.276], [-8.994, -8.202, 18.31], [-8.636, -10.982, 18.323], [-11.797, -4.493, 18.334], [-11.46, -7.315, 18.312], [-11.051, -10.04, 18.287], [-10.767, -12.835, 18.38], [-6.915, -6.38, 18.302], [-6.533, -9.112, 18.325], [-13.19, -11.93, 18.35], [-6.332, -4.841, 20.426], [-8.427, -6.693, 20.426], [-8.076, -9.472, 20.426], [-7.725, -12.25, 20.426], [-10.873, -5.767, 20.426], [-10.522, -8.546, 20.426], [-10.17, -11.324, 20.426], [-8.778, -3.915, 20.426], [-12.967, -7.62, 20.426], [-12.616, -10.398, 20.426], [-12.265, -13.177, 20.426], [-7.265, -3.606, 22.554], [-9.359, -5.458, 22.554], [-9.008, -8.237, 22.554], [-8.657, -11.016, 22.554], [-11.805, -4.532, 22.554], [-11.454, -7.311, 22.554], [-11.103, -10.089, 22.554], [-10.752, -12.868, 22.554], [-6.914, -6.385, 22.554], [-6.562, -9.163, 22.554], [-13.197, -11.942, 22.554]]}, "run_times": ["search of a film's placings with PET-MAD (124 atoms): 102 s on 16 vCPUs (AMD EPYC).", "r²SCAN+rVV10 relaxation of a slab, 5 runs (44 to 124 atoms): 45 to 1,104 s each on 16 vCPUs (AMD EPYC, Intel Xeon).", "r²SCAN+rVV10 levels of a slab (124 atoms): 172 s on 16 vCPUs (AMD EPYC)."]}